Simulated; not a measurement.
{"formula": "LiAsF6", "space_group": "R-3", "property": "point defect", "of": {"defect": "F vacancy"}, "method": {"name": "DD-RSH-CAM supercell at one k-point, with the atoms held where r²SCAN left them after a search in PBEsol, and corrected for its size", "program": "VASP 6.6.1, with our DFT code for the band gap and the permittivities, and pydefect 0.10.1 for the correction", "known_error": "Seven anion vacancies' levels were 0.2 eV from measured ones on average."}, "notes": ["Charges from +1 to −1 were calculated, in a supercell of 64 atoms whose images lie 9.9 Å apart. There, at one mean-value k-point, away from Γ, VASP relaxed seven defect structures with PBEsol, and then, with r²SCAN, the best at each charge that the defect held. A relaxation stops, often at its first step in the second functional, once it is predicted to gain under 4 meV more in the first or 8 meV in the second, and that gain is counted. One that runs out of steps may have up to 50 meV left. The size correction (after Kumagai and Oba) uses a static permittivity of 4.9 to 5.4 by axis.", "In our tests on seven alkali halides, DD-RSH-CAM's gap was within 0.45 eV of the measured one in five, and 0.8 and 1.3 eV too wide in the two fluorides. So this gap may be too wide, and levels may lie nearer one edge or both than is given.", "The remaining notes are on the crystal's structure and ground state.", "The gap of a halide in r²SCAN is typically 25 to 35% too narrow, by our tests."], "caution": "Some of these results are doubtful; see the notes after them.", "structure": {"cell": {"a": 4.943, "c": 13.069}, "sites": [["Li", "3a", 0, 0, 0], ["As", "3b", 0, 0, 0.5], ["F", "18f", 0.0289, 0.4009, 0.2435]], "relaxed_in": "r²SCAN", "starting_structure": "a calculated one from the Materials Project"}, "values": {"host_band_gap_eV": 13.55, "stable_charges": [1, 0, -1], "transition_levels": [{"charges": "+1/0", "above_valence_band_eV": 8.49, "below_conduction_band_eV": 5.06}, {"charges": "0/-1", "above_valence_band_eV": 9.46, "below_conduction_band_eV": 4.09}]}, "ground_state": {"method": "r²SCAN", "program": "our DFT code", "energy_above_hull_meV_per_atom": 0, "magnetic_order": "none"}, "repeats": [{"of": "the study of a defect in DD-RSH-CAM", "report": ["Our DFT code repeated one DD-RSH-CAM run for each charge that counts, on the structure that was picked from VASP's runs, with its own PAW files. Counting from the valence-band top, it has (+1/0) at 8.61 eV (8.49 eV); (0/−1) at 9.48 eV (9.46 eV). VASP's values are in brackets. The gap, the step from the supercell's k-point to the true valence-band top and the permittivity weren't repeated. Our DFT code's orbitals weren't examined, so VASP's runs decide which states count."], "run_times": {"this_calculation": ["Our DFT code, DD-RSH-CAM single point, 4 runs (1 k-point): from 77 s (63 atoms, charged cell) to 4.5 min (63 atoms, spin-polarised) on 16 vCPUs, summing to 9.8 min.", "pydefect, finite-size charge corrections, 2 runs: 2 s each on 4 vCPUs (AMD EPYC).", "Our DFT code, r²SCAN single point with band energies (8 atoms, 6×6×6 k-mesh, bands at 26 k-points): 11 s on 4 vCPUs (Intel Xeon).", "Together these used 2.6 vCPU-hours."]}}], "notes_on_the_results": {"notes": ["VASP then ran DD-RSH-CAM on three of the defect's structures and on the perfect cell, with the atoms held. Those are the states that were stable in r²SCAN or might become so, and the hybrid hasn't tested any other charge. The valence-band top is the perfect cell's highest level, moved by r²SCAN's step from its k-point to the true top, and the gap of 13.6 eV is DD-RSH-CAM's by our DFT code. DD-RSH-CAM's share of exact exchange falls from 100% at short range to 50% at long range, which is the inverse of the crystal's electronic permittivity, and is half way between at 0.3 Å.", "As the Fermi level rises through the gap, the defect's charge goes from +1 to 0, then −1. (+1/0) lies 8.49 eV above the valence-band top and 5.06 eV below the conduction-band bottom. (0/−1) lies 9.46 eV above the valence-band top and 4.09 eV below the conduction-band bottom.", "Counting from the valence-band top, the study from r²SCAN's energies, in HSE06's gap of 8.4 eV, has (+1/0) at 4.70 eV; (0/−1) at 5.78 eV. That puts (+1/0) 3.68 eV and (0/−1) 2.59 eV below HSE06's conduction-band bottom.", "At a charge of +1, its nearest As (at first 1.74 Å away) moves about 0.3 Å outwards, and its nearest Li (at first 2.02 Å away) moves about 0.25 Å outwards. At a charge of 0, with one unpaired electron and 40% of the atoms' spin on one As, its nearest As (at first 1.74 Å away) moves by under 0.05 Å on average, and its nearest Li (at first 2.02 Å away) moves about 0.25 Å outwards. At a charge of −1, its nearest As (at first 1.74 Å away) moves about 0.25 Å inwards, and its nearest Li (at first 2.02 Å away) moves about 0.15 Å outwards.", "At a charge of −1, DD-RSH-CAM leaves a force of 2.2 eV/Å, net of any in the perfect cell, on an atom, so that state might gain up to some tenths of an eV by relaxing."]}, "run_times": {"this_property": ["Our DFT code, r²SCAN DFPT permittivity and Born charges with their ground state (8 atoms, 100 k-points, further k-points of its own for the field's response): 10 s on 4 vCPUs (AMD EPYC).", "Our DFT code, RPA@r²SCAN dielectric matrix at one q-point with its ground state (8 atoms, 9 k-points, 827 empty bands, 150 eV screening cutoff): 22 s on 4 vCPUs (Intel Xeon).", "Our DFT code, DD-RSH-CAM single point (8 atoms, 4×4×4 k-mesh): 17 s on 16 vCPUs (Intel Xeon).", "Our DFT code, DD-RSH-CAM's screened stand-in single point with band energies (8 atoms, 4×4×4 k-mesh, bands at 2 k-points): 18 s on 16 vCPUs (Intel Xeon).", "Our DFT code, r²SCAN single point (8 atoms, 100 k-points): 5 s on 4 vCPUs (Intel Xeon).", "Our DFT code, HSE06 single point with band energies (8 atoms, 4×4×4 k-mesh, bands at 2 k-points): 12 s on 16 vCPUs (Intel Xeon).", "Our DFT code, r²SCAN single point with band energies (8 atoms, 6×6×6 k-mesh, bands at 4 k-points): 7 s on 4 vCPUs (Intel Xeon).", "Our DFT code, r²SCAN DFPT Γ-point phonons, permittivity and Born charges with their ground state (8 atoms, 100 k-points, further k-points of its own for the field's response): 9 s on 16 vCPUs (AMD EPYC).", "pydefect, finite-size charge corrections, 8 runs: 1 to 3 s each on 4 vCPUs, summing to 17 s.", "Its runs, timed or not, include those on the perfect crystal, and the semilocal search for the defect's structures."]}}